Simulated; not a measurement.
{"formula": "BiIn4SnSe8", "space_group": "R3m", "property": "Mössbauer parameters", "of": {"nucleus": "119Sn"}, "method": {"name": "r²SCAN+rVV10", "program": "dft", "known_error": "In our tests its isomer shifts missed 27 measured ones by 0.12 mm/s on average, and its splittings were typically a quarter off, and too large for tin(II)."}, "notes": ["The parameters are for atoms at rest. Velocities are for the γ ray of 23.87 keV. The splitting has the sign of eQVzz, for the excited level's tabulated quadrupole moment Q of −132 mb (Stone, IAEA, INDC(NDS)-0833, 2021).", "The isomer shift is against CaSnO₃ or SnO₂, from the density at the nucleus by a straight line that is fitted to the measured shifts of 27 sites. How well it ranks similar crystals hasn't been tested.", "Spin–orbit coupling is left out, which can move the gradients at and beside Bi, In and Sn. In our tests it moved some heavy elements' by next to nothing, and Bi's in Bi₂Se₃ by over half."], "values": {"sites": {"Sn": {"isomer_shift_mm_per_s": 3.69, "quadrupole_splitting_mm_per_s": 0.12, "Vzz_1e21_V_per_m2": -1.47, "asymmetry": 0, "Vzz_axis": "along c (towards a neighbouring Se)"}}}, "structure": {"cell": {"a": 8.133, "c": 21.181}, "sites": [["Bi", "3a", 0, 0, 0], ["In", "3a", 0, 0, 0.3739], ["In", "9b", 0.1663, 0.8337, 0.8367], ["Sn", "3a", 0, 0, 0.6357], ["Se", "3a", 0, 0, 0.2418], ["Se", "3a", 0, 0, 0.772], ["Se", "9b", 0.1588, 0.8412, 0.0931], ["Se", "9b", 0.1751, 0.8249, 0.5774]], "relaxed_in": "r²SCAN+rVV10", "starting_structure": "a calculated one from the Alexandria database"}, "ground_state": {"method": "r²SCAN+rVV10", "program": "dft", "energy_above_hull_meV_per_atom": 93, "magnetic_order": "none"}, "notes_on_the_results": {"notes": ["By Löwdin's projections, Sn's valence shell holds 1.85 s and 1.75 p electrons, of which the p orbital along the axis of Vzz holds 0.61 electrons, and the two across it 0.57 each on average. These counts move charge from anions to cations, so they compare only between sites with like neighbours, and to about 0.03 electron. In our tests an imbalance of under 0.2 electron followed the gradient poorly. In a few test crystals an s electron was worth about +3.6 mm/s of shift, and a p electron −0.4."]}, "run_times": {"this_property": ["r²SCAN+rVV10 single point with electric field gradients, 2 runs (14 atoms): 32 s (6×6×6 k-mesh) and 36 s (448 k-points) on 16 vCPUs (Intel Xeon).", "r²SCAN+rVV10 single point (14 atoms, 6×6×6 k-mesh): 43 s on 16 vCPUs (Intel Xeon).", "Together these used 30 vCPU-minutes."]}}